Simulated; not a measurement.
{"formula": "AgAuZn6", "space_group": "P-6m2", "property": "Bader charges", "method": {"name": "r²SCAN, with Bader's analysis of the density", "program": "our DFT code", "known_error": "In our tests on over 100 crystals, our DFT code's and VASP's mean charges of an element differed by 0.01 e in the median, and by about 0.3 e at most, in perchlorates, where our DFT code's match a calculation with all the electrons."}, "notes": ["A Bader charge is not an oxidation state: in a salt it's usually smaller, and in an alloy it also counts how the atoms share the space.", "Our own script averages the atoms' charges, and gives any maximum of the density on a bond between two like atoms of a non-metal or metalloid to those atoms.", "Electrons between the atoms, as in an electride, count as an atom's unless the density has a maximum there.", "The values leave out spin–orbit coupling."], "values": {"mean_charges_e": {"Ag": -0.4, "Au": -0.89, "Zn": 0.22}, "mean_basin_volumes_Å3": {"Ag": 17.8, "Au": 20.9, "Zn": 13.2}}, "structure": {"cell": {"a": 5.571, "c": 4.4}, "sites": [["Ag", "1a", 0, 0, 0], ["Au", "1d", "1/3", "2/3", 0.5], ["Zn", "3j", 0.5035, 0.4965, 0], ["Zn", "3k", 0.8326, 0.1674, 0.5]], "relaxed_in": "r²SCAN", "starting_structure": "a calculated one from the Alexandria database"}, "ground_state": {"method": "r²SCAN", "program": "our DFT code", "energy_above_hull_meV_per_atom": 15, "magnetic_order": "none"}, "run_times": {"this_property": ["Our DFT code, r²SCAN single point with Bader charges (8 atoms, 891 k-points): 28 s on 4 vCPUs (AMD EPYC)."]}}